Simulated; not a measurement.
{"material": "AlN with Ca on 16.7% of the cation sites and Si on 16.7% of the cation sites, as a (0001) film at +1% biaxial strain", "series": ["AlN with 8 X on cation sites and 8 Si on cation sites, in a cell of 48 formula units, as a film at +1% strain: the element X changes", "AlN with 8 Ca on cation sites and 8 X on cation sites, in a cell of 48 formula units, as a film at +1% strain: the element X changes", "AlN with n Ca on cation sites and n Si on cation sites, in a cell of 48 formula units, as a film at +1% strain: the number n changes", "AlN with 8 Ca on cation sites and 8 Si on cation sites, in a cell of 48 formula units, as a film: the strain changes"], "method": "Plane-wave PAW DFT in our DFT code, with static nuclei, in a neutral periodic cell of 48 formula units, Al32Ca8Si8N48. Structures were searched with the learned potential PET-MAD, which also proposed the steps, and relaxed on r²SCAN+rVV10's forces at the k-point (¼, ¼, ¼). Values in r²SCAN, PBEsol and LDA are each relaxed again in that functional, on its own lattice, and HSE06's are single points on the r²SCAN+rVV10 structures. Energies, gaps and charges are taken on four k-points that include Γ, after a search for lower electronic states, which also tries spin in the main method, and in the others if the gap is narrow. A gap is between the last filled and the first empty level there, a defect's included. The smooth cutoff is centred at 570 eV, or 510 eV in HSE06. The film is a bulk cell with no surfaces, whose plane is held at this strain from the same composition's stress-free wurtzite phase (positive is tensile). Its height is free. The cations are in one fixed quasi-random arrangement. Coordinations are Hoppe's effective ones, with their weighted bond lengths. The dopants' and vacancies' sites aren't searched again in the reversed state, so it can differ in energy. Uniform reversal is a climbing elastic band on which the columns of atoms along c are held in step. The atoms are otherwise free. A barrier is its top over the starting state. That top wasn't tested for a second unstable direction, so a lower way may lie beside it. The polarisation is half the charge that a reversal moves along c, by Berry phases. Those phases, and the images' and the reversed state's energies, are at (¼, ¼, ¼). The steepest slope is the field along c at which the band's own path would run downhill throughout. Nothing is relaxed in a field, so it only estimates the intrinsic coercive field. Real films switch by nuclei and moving walls, at lower fields. The free path holds no atoms, and its barrier depends on the cell's size. It was searched with PET-MAD, on which its way between the saddles rests. The other methods have only the saddle that is highest in the main one.", "known_errors": ["The checks against measurements give mean differences, for r²SCAN+rVV10 unless another method is named. Our marks were set beforehand. A value's is in brackets, and changes between compositions or stresses have to be within 50% of their size, with 80% going the right way.", "The polarisation, against the remanent one of AlScN, AlBN, AlYN, AlGdN, GaScN and ZnMgO films: 7% off on 15 values (mark 10%); the changes are 37% off; 6 of 6 go the right way. This met our marks.", "The steepest slope of a uniform reversal's energy against its polarisation, in stress-free cells, against alloy films' coercive fields: 4.0 times as large on 9 values (mark 50%). This missed our marks. In clamped AlScN it's 6 times. Films switch by nuclei and moving walls.", "That slope's relative changes, against those of coercive fields: the changes are 39% off; 12 of 14 go the right way. This met our marks.", "Barriers have no measured values. Other dopants weren't checked, nor the effects of vacancies.", "VASP's r²SCAN+rVV10 differs by 1% on 6 barriers (of 228 meV per formula unit on average).", "In undoped crystals, on 24 barriers (of 409 meV per formula unit on average), the differences from the RPA are 3% for r²SCAN+rVV10, 4% for r²SCAN, 8% for PBEsol, 4% for LDA and 2% for HSE06.", "The free path is searched twice, the second time harder, and the lower sound one is kept. ", "Our DFT code warns that the Berry phases' mesh is coarse, but 2×2×4 k-points changed 7 polarisations by 0.2% at most.", "Another quasi-random arrangement of the dopants changed 12 uniform barriers by 4% on average, and 19 meV per formula unit at most."], "starting_state": {"r²SCAN+rVV10": {"a_A": 3.212, "c_A": 5.042, "c_over_a": 1.57, "mean_u": 0.3862, "least_and_most_buckling_of_a_column_A": [0.15, 0.75], "volume_per_cation_site_A3": 22.53, "by_element": {"Al": {"coordination": 3.8, "bond_A": 1.901, "bader_charge_e": 2.49}, "Ca": {"bond_A": 2.266, "bader_charge_e": 1.43}, "Si": {"coordination": 3.8, "bond_A": 1.778, "bader_charge_e": 3.12}, "N": {"coordination": 3.3, "bond_A": 1.877, "bader_charge_e": -2.42}}}, "gap_eV": {"r²SCAN+rVV10": 2.83, "HSE06": 3.59}}, "uniform_reversal": {"by the layered hexagonal structure": {"motion": "Each buckled layer flattens, and buckles the other way.", "barrier_meV_per_formula_unit": {"r²SCAN+rVV10": 425.3, "r²SCAN": 429.2, "PBEsol": 377.4, "LDA": 380.9, "HSE06": 425.6}, "polarisation_uC_per_cm2": {"r²SCAN+rVV10": 123.1, "r²SCAN": 122.8, "PBEsol": 122.1, "LDA": 123.8}, "steepest_slope_as_a_field_there_and_back_MV_per_cm": {"r²SCAN+rVV10": [37.4, 38.7], "r²SCAN": [37.7, 39.1], "PBEsol": [34.1, 35.2], "LDA": [35.1, 36.1]}, "reversed_state's_energy_meV_per_formula_unit": {"r²SCAN+rVV10": -7.3, "r²SCAN": -6.7, "PBEsol": -6.7, "LDA": -7.6}, "r²SCAN+rVV10": {"anions'_mean_travel_against_the_cations_A": 1.142, "effective_charge_of_an_anion_over_that_travel_e": -3.03, "images": {"charge_switched_uC_per_cm2": [0.0, 4.8, 14.0, 30.7, 56.2, 88.0, 123.0, 162.1, 196.8, 221.9, 235.6, 242.7, 246.3], "energy_meV_per_formula_unit": [0.0, 14.2, 61.0, 147.9, 271.3, 382.3, 425.2, 371.4, 239.7, 114.6, 40.0, 2.7, -7.3], "largest_force_left_eV_per_A": 0.04}}, "top": {"r²SCAN+rVV10": {"a_A": 3.212, "c_A": 4.607, "c_over_a": 1.434, "mean_u": 0.5005, "least_and_most_buckling_of_a_column_A": [-0.03, 0.08], "volume_per_cation_site_A3": 20.59, "by_element": {"Al": {"bond_A": 1.858, "bader_charge_e": 2.51}, "Ca": {"coordination": 4.5, "bond_A": 2.195, "bader_charge_e": 1.38}, "Si": {"coordination": 3.5, "bond_A": 1.736, "bader_charge_e": 3.11}, "N": {"coordination": 3.1, "bond_A": 1.836, "bader_charge_e": -2.42}}, "mean_stress_in_the_plane_GPa": -18.9}, "gap_eV": {"r²SCAN+rVV10": 2.99, "HSE06": 3.7}}}}, "lowest_free_path_found": {"search": "PET-MAD relaxed 10 paths, towards 1 reversed state. The one that was kept, by its r²SCAN+rVV10 top, began as the route by the layered hexagonal structure, taken by single columns. It has 18 high summits in PET-MAD, of which r²SCAN+rVV10 refined 1.", "barrier_meV_per_formula_unit": {"r²SCAN+rVV10": 67.2, "r²SCAN": 67.1, "PBEsol": 63.2, "LDA": 63.6, "HSE06": 68.0}, "r²SCAN+rVV10": {"barrier_eV_per_cell": 3.23, "barrier_over_the_lowest_uniform_one": 0.16, "columns_at_the_top": {"under a fifth of the way": 1, "on their way": 2, "over four fifths of the way": 21}}, "top": {"r²SCAN+rVV10": {"a_A": 3.212, "c_A": 5.041, "c_over_a": 1.569, "mean_u": 0.5965, "least_and_most_buckling_of_a_column_A": [-0.77, 0.56], "volume_per_cation_site_A3": 22.52, "by_element": {"Al": {"coordination": 3.8, "bond_A": 1.899, "bader_charge_e": 2.49}, "Ca": {"bond_A": 2.264, "bader_charge_e": 1.43}, "Si": {"bond_A": 1.773, "bader_charge_e": 3.1}, "N": {"coordination": 3.3, "bond_A": 1.876, "bader_charge_e": -2.42}}, "mean_stress_in_the_plane_GPa": 3.0}, "gap_eV": {"r²SCAN+rVV10": 2.91, "HSE06": 3.69}}}, "changes": {"from": "AlN with Ca on 16.7% of the cation sites and Si on 16.7% of the cation sites, as a (0001) film at 0% biaxial strain", "the barrier to uniform reversal by the layered hexagonal structure, in meV per formula unit": {"r²SCAN+rVV10": -59.2, "r²SCAN": -56.3, "PBEsol": -60.9, "LDA": -64.5, "HSE06": -58.3, "methods_agree_on_the_sign": "yes"}, "the barrier on the lowest free path found, in meV per formula unit": {"PBEsol": -0.4, "methods_agree_on_the_sign": "too close to tell"}, "the polarisation that reverses by the layered hexagonal structure, in μC/cm²": {"r²SCAN+rVV10": -4.4, "r²SCAN": -4.3, "PBEsol": -4.5, "LDA": -4.8, "methods_agree_on_the_sign": "yes"}}, "r²SCAN+rVV10_structure_at_the_top_by_the_layered_hexagonal_structure": {"cell_A": [[9.637, 0.0, 0.0], [0.0, 11.128, 0.0], [0.0, 0.0, 9.214]], "fractional_positions": {"Al": "0.0015 0.9997 0.9898; 0.1713 0.2504 0.9838; 0.0007 0.1656 0.2153; 0.9965 0.9990 0.4503; 0.1681 0.2519 0.4577; 0.9998 0.1652 0.7258; 0.1526 0.4130 0.7150; 0.9898 0.6668 0.2462; 0.1667 0.9079 0.2327; 0.9996 0.4996 0.4713; 0.9839 0.6617 0.6910; 0.1527 0.9114 0.7072; 0.3412 0.1646 0.2300; 0.5000 0.4193 0.2227; 0.4968 0.2598 0.4848; 0.3219 0.5049 0.9352; 0.4999 0.7343 0.9772; 0.5075 0.9124 0.2182; 0.5124 0.7422 0.4689; 0.5177 0.9070 0.7274; 0.8427 0.2607 0.9674; 0.6647 0.1783 0.2497; 0.6742 0.9986 0.4639; 0.8418 0.2430 0.4737; 0.6743 0.1660 0.6904; 0.8413 0.4101 0.6909; 0.6734 0.4838 0.9730; 0.8255 0.9225 0.1953; 0.6640 0.5012 0.4782; 0.8253 0.7619 0.4741; 0.6870 0.6652 0.7273; 0.8366 0.9248 0.7421", "Ca": "0.1726 0.4256 0.2209; 0.3258 0.9890 0.9722; 0.3407 0.9909 0.4721; 0.3287 0.1499 0.7151; 0.5057 0.4285 0.7243; 0.3315 0.7003 0.7185; 0.6509 0.0329 0.9735; 0.8336 0.7453 0.9718", "Si": "0.0064 0.4948 0.9675; 0.1607 0.7373 0.9650; 0.1552 0.7451 0.4742; 0.4999 0.2679 0.9563; 0.3385 0.6647 0.2343; 0.3256 0.5043 0.5094; 0.8296 0.4156 0.2550; 0.6658 0.6575 0.2222", "N": "0.9990 0.9972 0.2163; 0.1694 0.2335 0.2095; 0.0059 0.1647 0.4592; 0.1732 0.4237 0.4762; 0.0040 0.0049 0.7238; 0.1465 0.2571 0.7314; 0.0007 0.1679 0.9825; 0.1570 0.4195 0.9616; 0.9678 0.5051 0.2440; 0.1743 0.7319 0.2498; 0.9960 0.6679 0.4627; 0.1430 0.8950 0.4510; 0.9957 0.5005 0.6960; 0.1272 0.7551 0.6917; 0.0280 0.6418 0.9767; 0.1349 0.8806 0.9910; 0.3336 0.9929 0.2218; 0.5017 0.2590 0.2413; 0.3334 0.1851 0.4615; 0.4864 0.4356 0.4746; 0.3339 0.9443 0.7217; 0.5180 0.2446 0.7044; 0.3531 0.1913 0.9847; 0.4891 0.4218 0.9756; 0.3600 0.5205 0.2265; 0.4983 0.7360 0.2358; 0.3231 0.6633 0.4719; 0.5312 0.8983 0.4506; 0.3036 0.5055 0.7171; 0.5389 0.7477 0.7159; 0.3187 0.6696 0.9812; 0.5120 0.8882 0.9951; 0.6688 0.0137 0.2291; 0.8368 0.2630 0.2317; 0.6704 0.1710 0.4672; 0.8301 0.4116 0.4700; 0.6706 0.0040 0.7075; 0.8382 0.2480 0.7104; 0.6638 0.2289 0.9769; 0.8545 0.4254 0.9765; 0.6753 0.4911 0.2309; 0.8215 0.7502 0.2242; 0.6755 0.6590 0.4367; 0.8376 0.9218 0.4685; 0.7023 0.5097 0.7209; 0.8347 0.7574 0.7038; 0.6458 0.6395 0.0133; 0.8379 0.9339 0.9699"}}, "run_times": ["one route's r²SCAN+rVV10 relaxations and elastic bands in our DFT code, with starts and steps from PET-MAD (96 atoms): 617 s on 8 vCPUs (AMD EPYC 9755).", "a search for paths with PET-MAD, and its r²SCAN+rVV10 saddles in our DFT code, 2 runs (96 atoms): 2,374 to 4,850 s each on 16 vCPUs (Intel Xeon 6975P-C).", "r²SCAN+rVV10 single points in our DFT code, with a search for lower electronic states and Bader charges (96 atoms): 308 s on 8 vCPUs (AMD EPYC 9755).", "the phases, bands and saddle relaxed again in r²SCAN, in our DFT code, with steps from PET-MAD (96 atoms): 576 s on 8 vCPUs (AMD EPYC 9755).", "r²SCAN single points in our DFT code, with a search for lower electronic states (96 atoms): 71 s on 8 vCPUs (AMD EPYC 9755).", "the phases, bands and saddle relaxed again in PBEsol, in our DFT code, with steps from PET-MAD (96 atoms): 465 s on 8 vCPUs (AMD EPYC 9755).", "PBEsol single points in our DFT code, with a search for lower electronic states (96 atoms): 44 s on 8 vCPUs (AMD EPYC 9755).", "the phases, bands and saddle relaxed again in LDA, in our DFT code, with steps from PET-MAD (96 atoms): 521 s on 8 vCPUs (AMD EPYC 9755).", "LDA single points in our DFT code, with a search for lower electronic states (96 atoms): 43 s on 8 vCPUs (AMD EPYC 9755).", "HSE06 single points in our DFT code, with a search for lower electronic states (96 atoms): 23 s on one H100.", "r²SCAN+rVV10 single points in our DFT code, with a search for lower electronic states and Berry phases (96 atoms): 147 s on 8 vCPUs (AMD EPYC 9755).", "r²SCAN single points in our DFT code, with a search for lower electronic states and Berry phases (96 atoms): 188 s on 8 vCPUs (AMD EPYC 9755).", "PBEsol single points in our DFT code, with a search for lower electronic states and Berry phases (96 atoms): 106 s on 8 vCPUs (AMD EPYC 9755).", "LDA single points in our DFT code, with a search for lower electronic states and Berry phases (96 atoms): 80 s on 8 vCPUs (AMD EPYC 9755)."]}